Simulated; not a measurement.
{"property": "structure and energy of a dislocation's core", "host": "Si", "host_structure": "diamond-cubic", "dislocation": "90° Shockley partial", "burgers_vector": "1/6⟨112⟩, 2.22 Å long", "line": "⟨110⟩", "glide_plane": "{111}", "form": "glide set, with the single-period reconstruction", "series": "The 90° Shockley partial by host and by form, and the dislocations of Si.", "cell": "A periodic cell of 288 atoms, 7.7 Å long along the line, has two straight dislocations of opposite sign, joined by a ribbon of intrinsic stacking fault. Each lies 19 Å from the nearest other, and the cell was strained to cancel its mean stress, except along the line.", "method": "Plane-wave PAW DFT, at 0 K, with no vibrations or spin–orbit coupling. Every run has a cutoff of 330 eV (the middle of its fade, and below the program's default for many elements) and Gaussian smearing of 0.01 eV. r²SCAN relaxed the structures, at its own lattice. The values in HSE06 and a dielectric-dependent r²SCAN hybrid (8.5% exact exchange, which is 1/ε∞ in r²SCAN) are single points on those. Each supercell's energy follows the DFT code's search for lower electronic states, magnetic ones included. Forces are under 0.005 eV/Å on a 1×1×2 k-mesh that is shifted by a quarter step. The final energies and bands are on Γ-centred meshes, of 1×1×6 in r²SCAN, and 1×1×4 in HSE06 and the dielectric-dependent r²SCAN hybrid.", "search": "Classical potentials, fitted to other crystals of this sort or to this one, relaxed 708 starts from elasticity, some after heating. DFT relaxed 3 of their low or well-known forms. The learned potential PET-MAD then relaxed 320 random leaps from the lowest, and DFT relaxed 2 of its other forms. Only neutral cells of this period were tried.", "definition": "Energies are for each Å of one dislocation, as the mean of the two. The excess is over the same atoms in the perfect crystal, and depends on this cell. The core's energy is that less the array's anisotropic elastic energy and the fault's, such that a lone dipole of width d along x has 2 E_core + 2 K ln(d/b) + γd. So it depends on the choice of b as the core's radius. The excess volume is the cell's over the crystal's for the same atoms, at the crystal's length along the line. Forms are compared by the core's energy, with r²SCAN's elastic and fault energies in every method.", "known_errors": "This kind of calculation missed its check against measurements. Only 4 of 11 HSE06 level depths were within a factor of 1.5 (median error 61%), and those of partials in CdTe, ZnSe and GaN, which charge each other in these cells, were 680–850% too deep. r²SCAN matched 9 of 11 imaged forms, no better than guessing, missing AlN's edge and GaN's mixed core. Two spacings in CdTe were 1% and 11% too wide. Energies and bond lengths are unchecked. For the lowest forms of 12 partials and Lomer dislocations, a cell with 1.8 times the atoms changed the core's energy by 0.005 eV/Å (2%) on average, and the array's HSE06 gap by 0.05 eV (5%). Split and metallic cores can change several times as much. In 19 random cases, twice as many leaps from another seed found a lower form twice, by up to 0.015 eV/Å (4%), and once missed the first search's, by 0.07 eV/Å (12%). In 58 tests of r²SCAN, PBEsol and RPBE on small cells, these settings gave forces within 0.5% of those at 600 eV with the default cores.", "doubts": ["Some of these results are doubtful; see the notes after them."], "excess_energy_eV_per_ang": {"r²SCAN": 0.598, "HSE06": 0.6, "dielectric-dependent r²SCAN hybrid": 0.613}, "agreement": "They span 0.015 eV/Å, or 2% of their mean size.", "in_r²SCAN": {"core_energy_eV_per_ang": 0.125, "elastic_energy_eV_per_ang": 0.439, "prefactor_K_eV_per_ang": 0.214, "fault_energy_mJ_per_m2": 54, "excess_volume_ang3_per_ang": -0.4, "crystal": {"lattice_ang": {"a": 5.444}, "stiffness_GPa": {"C11": 167, "C12": 61, "C44": 81}}}, "forms": {"energy_over_r²SCAN's_lowest_form_eV_per_ang": {"glide set, with the double-period reconstruction": {"r²SCAN": 0.0, "HSE06": 0.0, "dielectric-dependent r²SCAN hybrid": 0.0}, "glide set, with the single-period reconstruction": {"r²SCAN": 0.058, "HSE06": 0.059, "dielectric-dependent r²SCAN hybrid": 0.059}}, "agreement": "No method puts another form more than 0.005 eV/Å below r²SCAN's lowest.", "starts_that_gave_no_form_of_their_own": {"glide set, unreconstructed": "It became like the form: glide set, with the single-period reconstruction."}}, "Kohn_Sham_levels": {"about": "In eV above the perfect crystal's valence edge, as the potential at the atoms farthest from the cores places it, and at the mesh's k-points. Each lowest_empty_level includes any fall that r²SCAN finds on a mesh with 3×3 points across the line, which catches valleys away from Γ. They include the shifts from the array's strain and its fault. Where has_gap is false, bands overlap or are partly filled. bands has up to four filled and four empty ones that reach into the gap (in a magnetic cell each is one spin's), each as its lowest and highest level, its filling, and at its end nearest mid-gap its shares within 2.3 bonds of each core (where an even spread gives 0.11).", "r²SCAN": {"crystal's_gap": 0.77, "highest_filled_level": 0.08, "lowest_empty_level": 0.59, "has_gap": true}, "HSE06": {"crystal's_gap": 1.15, "highest_filled_level": 0.1, "lowest_empty_level": 0.98, "has_gap": true, "bands": [[-0.33, 0.1, 1.0, 0.1, 0.1], [0.98, 1.58, 0.0, 0.09, 0.09]]}, "dielectric-dependent r²SCAN hybrid": {"crystal's_gap": 1.14, "highest_filled_level": 0.09, "lowest_empty_level": 0.96, "has_gap": true}}, "structure_in_r²SCAN": {"about": "z is along the line, and y normal to {111}. The atoms nearest to a core are given as element, x, y and z in Å from its middle, and Löwdin charge in e (less the cell's mean). Atoms count as bonded within 1.2 times the crystal's bond.", "cell_ang": [[18.84, -18.91, 0.0], [21.01, 18.91, 0.0], [0.0, 0.0, 7.7]], "one of the two cores": {"period_ang": 3.85, "in_7.70_ang_of_line": {"rings_of_3_4_5_or_7_atoms": {"5": 2, "7": 6}, "atoms_without_their_four_usual_neighbours": {}}, "shortest_and_longest_bonds_ang": {"Si–Si": [2.31, 2.45]}, "least_and_greatest_bond_angle_deg": [97, 134], "least_and_greatest_Voronoi_volume_percent_over_the_crystal's": [-6.1, 6.3], "atoms": ["Si -1.03 -0.55 5.27 -0.01", "Si -1.03 -0.55 1.42 -0.01", "Si 1.24 -0.54 0.54 -0.01", "Si 1.24 -0.54 4.39 -0.01", "Si -2.05 0.39 3.42 0.01", "Si -2.05 0.39 7.27 0.01", "Si 2.24 0.39 2.40 0.01", "Si 2.24 0.39 6.25 0.01", "Si -1.45 -2.83 5.63 -0.01", "Si -1.45 -2.83 1.78 -0.01", "Si -1.70 2.73 3.74 -0.01", "Si -1.70 2.73 7.59 -0.01", "Si 1.68 -2.81 0.13 -0.01", "Si 1.68 -2.81 3.98 -0.01", "Si 1.86 2.73 2.03 -0.01", "Si 1.86 2.73 5.88 -0.01", "Si 0.63 3.45 0.07 0.00", "Si 0.63 3.45 3.92 0.00", "Si -0.44 -3.67 3.73 0.00", "Si -0.44 -3.67 7.58 0.00", "Si -4.34 -0.32 3.59 0.00", "Si -4.34 -0.32 7.44 0.00"]}}, "notes_on_the_results": {"doubts": ["In HSE06 the lowest form narrows the gap by 61% more than the 0.17 eV measured on split dislocations (as quoted by Brohl et al., 1990), and its empty level is 121% deeper than the measured 0.082 eV (a median, mostly from Seibt et al., 2009)."]}, "run_times": ["r²SCAN relaxations of a clean dipole's atoms and cell, in the DFT code, 4 runs (288 atoms): 327 to 420 s each on 16 vCPUs (AMD EPYC).", "r²SCAN band edges of a clean dipole, in the DFT code, 2 runs (288 atoms): 32 to 49 s each on 16 vCPUs (AMD EPYC).", "r²SCAN band edges of a clean dipole, in the DFT code (288 atoms): 17 s on one H200.", "r²SCAN single point of a clean dipole, with a search for lower electronic states, in the DFT code (288 atoms): 248 s on 16 vCPUs (AMD EPYC).", "HSE06 single point of a clean dipole, with a search for lower electronic states, in the DFT code (288 atoms): 32 s on one H200.", "dielectric-dependent r²SCAN hybrid single point of a clean dipole, with a search for lower electronic states, in the DFT code (288 atoms): 36 s on one H200.", "r²SCAN relaxations of the stacking fault alone, in the DFT code (12 atoms): 46 s on 8 vCPUs (AMD EPYC).", "a search for other forms of the cores, with the learned potential PET-MAD, 2 runs (288 atoms): 432 to 505 s each on 16 vCPUs (AMD EPYC, Intel Xeon).", "r²SCAN single point of the perfect supercell, with a search for lower electronic states, in the DFT code (288 atoms): 178 s on 16 vCPUs (AMD EPYC).", "HSE06 single point of the perfect supercell, with a search for lower electronic states, in the DFT code (288 atoms): 26 s on one H200.", "dielectric-dependent r²SCAN hybrid single point of the perfect supercell, with a search for lower electronic states, in the DFT code (288 atoms): 37 s on one H200."]}